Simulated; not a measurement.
{"formula": "Mn2Ni3Pt2", "space_group": "C2/m", "property": "Bader charges", "method": {"name": "r²SCAN, with Bader's analysis of the density", "program": "our DFT code", "known_error": "In our tests on over 100 crystals, our DFT code's and VASP's mean charges of an element differed by 0.01 e in the median, and by about 0.3 e at most, in perchlorates, where our DFT code's match a calculation with all the electrons."}, "notes": ["Sites are numbered by element in the order of the structure's list, and are given only where an element's atoms differ by 0.05 e or more.", "A Bader charge is not an oxidation state: in a salt it's usually smaller, and in an alloy it also counts how the atoms share the space.", "Our own script averages the atoms' charges, and gives any maximum of the density on a bond between two like atoms of a non-metal or metalloid to those atoms.", "Electrons between the atoms, as in an electride, count as an atom's unless the density has a maximum there.", "The values leave out spin–orbit coupling.", "The remaining notes are on the crystal's structure and ground state.", "r²SCAN can give a metal moments that are too large, or that the real one lacks, and can choose the wrong order."], "structure": {"cell": {"a": 8.312, "b": 3.697, "c": 5.936, "beta": 98.2}, "sites": [["Mn", "4i", 0.2921, 0, 0.8493], ["Ni", "2a", 0, 0, 0], ["Ni", "4i", 0.1381, 0, 0.4304], ["Pt", "4i", 0.4232, 0, 0.281]], "relaxed_in": "r²SCAN", "starting_structure": "a calculated one from the Alexandria database"}, "values": {"mean_charges_e": {"Mn": 0.85, "Ni": 0.05, "Pt": -0.93}, "charges_of_unlike_sites_e": {"Ni1": -0.02, "Ni2": 0.09}, "mean_basin_volumes_Å3": {"Mn": 10.2, "Ni": 11.2, "Pt": 18.1}}, "ground_state": {"method": "r²SCAN", "program": "our DFT code", "energy_above_hull_meV_per_atom": 103, "magnetic_order": "antiferromagnetic"}, "run_times": {"this_property": ["Our DFT code, r²SCAN single point with Bader charges (14 atoms, 648 k-points, spin-polarised): 2.2 min on 16 vCPUs (AMD EPYC)."]}}